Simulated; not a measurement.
{"title": "Selective deposition: HfCl₄ [hafnium tetrachloride] on a layer of the inhibitor PhPO₃H₂ [phenylphosphonic acid] on bare W(110)", "layer": {"each_molecule_binds_by": "PhPO₃H₂ → PC₆H₆O₃* + ½ H₂", "molecules_in_the_full_cell": 3, "molecules_per_nm2": 2.0, "note": "The layer is taken as given here, whether or not it would form and last at a process's temperature."}, "notation": "A star marks what is bound to the surface, and an inhibitor's group is written as its formula in square brackets.", "series": [{"series": "Selective deposition: HfCl₄ [hafnium tetrachloride] on a layer of PhPO₃H₂ [phenylphosphonic acid] on each surface", "what_changes": "the surface"}, {"series": "Selective deposition: each precursor on a layer of PhPO₃H₂ [phenylphosphonic acid] on bare W(110)", "what_changes": "the precursor"}, {"series": "Selective deposition: HfCl₄ [hafnium tetrachloride] on a layer of each inhibitor on bare W(110)", "what_changes": "the inhibitor"}], "method": {"slab": "The slab was cut from the bulk crystal, with 4 atomic layers. The lowest 2 are held at the bulk's places. Its pattern was then repeated in a wider cell. Learned potentials proposed the layer's packing. For this record DFT relaxed all but the 42 held atoms of the slab's 132 (W₈₄P₃C₁₈H₁₈O₉), in a periodic cell of 12.94 by 12.94 Å at 118° (1.48 nm²) that is 27.5 Å high. Those atoms and that height are the full layer's.", "dft": "Plane-wave PAW DFT, with a cutoff of 540 eV (around which the plane waves fade out), a 2×2 mesh of k-points shifted from Γ by 0.5 and 0.5 of a step, Gaussian smearing of 0.2 eV and a dipole correction. Each gas is one molecule in a box, at the same cutoff. Structures were converged on r²SCAN+rVV10's own forces, to 0.05 eV/Å, or at worst 0.1, unless a doubt says otherwise, by our optimiser, in which a learned potential only chooses the next point. Each energy is then a single point with a search for lower electronic states, magnetic ones included. The values in optB88-vdW and rev-vdW-DF2 are such single points on r²SCAN+rVV10's structures, and not those methods' own minima or saddles.", "search": "The structures were proposed by the potential PET-MAD (PET-MAD-S 1.6, learned from r²SCAN without spin), with D3(BJ) added. For binding, the whole precursor was dropped on the layer from up to 32 starts, and the lowest were briefly annealed with the layer. A reaction's own start counts as bound too, unless the potential's way in to it has a hump that would hinder it. A lower start behind such a hump is noted, or listed as a reaction if it binds by over 1.8 eV. Each search's energies count from the lowest, in DFT, of a few forms of the layer alone, among them any lower one that it had itself made. These reactions were searched, unless a note says otherwise: the sort that is fastest on the clean face and up to two others, at the roomiest places that the layer leaves, and the likeliest of a few sorts of attack on the inhibitor. For each, the precursor was lowered into the layer from up to 32 starts, held with its bonds half made, and annealed. The lowest structures were climbed to saddles, or scanned along those bonds. Where the top was low, the precursor was also drawn back out by stages, to look for a higher point on its way in. DFT then converged the best path's top and its products, but didn't follow the path between them. A saddle has a negative curvature in DFT along the reacting bonds, and may have soft unstable motions besides. Where none was reached, the top is a structure that springs held, without the springs' energy, which can lie above or below the true saddle. Where the way in has a top too, the values are for the one whose free energy at 500 K is estimated to be higher, and each rate takes whichever is higher by its own method and temperature. A second learned potential also annealed some of the best structures, and its structure is used where DFT found that clearly lower. A lower pose or path, or another reaction altogether, may exist.", "states": "All of these are r²SCAN+rVV10's, unless a key names another method. An atom's number is its place in the cell, and a bonded neighbour is any atom within about 1.3 times the sum of the covalent radii, which at a saddle can be a mere contact. Energies count from the surface before the step, with any arriving gas far away. The dipole is the whole cell's, and is positive where its positive end is on top. The room above a site is the mean distance to the inhibitors' nearest heavy atom from points 1.5, 3 and 4.5 Å above it, each counted up to 6 Å. Positions are those of the precursor and the atoms that hold it, with the vacuum along +z.", "rates": "Rates are by transition-state theory, from each named method's energies on r²SCAN+rVV10's structures, with a value for each temperature. The spread is the range of the methods' logarithms. rev-vdW-DF2 and optB88-vdW are close kin, so their agreement shows little. Gases are ideal, with their translation, rigid rotation, symmetry number and spin. Vibrations from the clean face are r²SCAN+rVV10's harmonic ones for the same sort of state without the inhibitor, so they leave out any entropy that crowding takes. Estimated vibrations come from a rule of ours, which turns a gas's rigid motions into soft vibrations and is fitted to calculated ones, so their prefactors are only typical ones. On 919 calculated states, most of them outside that fit, it misses the free energy's thermal part by 12% on average (about 13-fold in a rate at 280 °C), and by far more with bulky ligands, so it's shifted to match a like calculated state where there is one. Every site is taken to cover 0.2 nm², to match the calculated one, to ignore its neighbours and to trap each molecule that strikes it while it's empty. Desorption follows from that by detailed balance. “At once” marks a constant over kT/h, about 10¹³ s⁻¹, where this theory fails and no spread is given. A reaction's rate is how fast an unreacted site is converted for good, if that were its only reaction. A product can fall back until its by-product leaves, or until a further step uses it up, which is assumed to take a second. Only the time that a site spends unreacted is counted, so a rate can exceed that step's. A reaction with no barrier, whose product lies below the bound molecule, is taken straight from the gas, with no wait as that molecule, so its rate is an upper limit. The rate includes the wait for a molecule, so it can't exceed the collisions, and methods that all reach that limit may still differ on the barrier. Tunnelling, other conformers and a weakly bound molecule's free gliding are left out, so the spread isn't the whole error. These are single steps on an ideal face, and not rates of growth."}, "known_errors": ["This method's transition states missed our check against measurements: r²SCAN+rVV10 put 18 of 19, mostly of small molecules on silicon and metals, lower against the gas than experiments do, and was off by 0.38 eV on average (76% of their mean size, or 3.7 decades in a rate at 250 °C), and rev-vdW-DF2 by 0.30 eV (59%). A second check judged r²SCAN+rVV10's mean errors by pass marks that we fixed beforehand. Its measurements are mostly of small molecules, and its desorptions mostly of weakly bound ones, near 200 K. The 55 free-energy barriers to desorption from metals were 22% off, mostly too high, which passes, but is no better than guessing one value for all (rev-vdW-DF2 was 30% off, mostly too low, and misses). Without Au and Ag r²SCAN+rVV10's error is 32%, which would miss. The 31 on bare oxides and graphite were 18% off, which passes (rev-vdW-DF2 was 29% off, and misses). The 20 prefactors of desorption were 1.5 decades off, mostly too high, which only just passes, but is no better than guessing one value for all. The 16 free-energy barriers to a first reaction on metals were 26% off, mostly too low, which misses (rev-vdW-DF2 was 26% off, mostly too low, and misses). The 14 free-energy barriers to a layer's decomposition on metals were 51% off, mostly too high, which misses, and is no better than guessing one value for all (rev-vdW-DF2 was 50% off, and misses). The worst was four times too high, in a perfect layer that left its fragments no free site, and 3 more layers gave no value. The 10 chances that a precursor reacts at a collision were 4.2 decades off, too high in 8, which misses, and is no better than guessing one value for all (rev-vdW-DF2 was 4.0 decades off, too high in 8, and misses). About half of those references are our estimates from the dose that saturates a face, whereas the calculation is for its best site. The 12 chances that H₂ or CH₄ reacts at a collision with a metal were 1.6 decades off, too high in 12, which passes (rev-vdW-DF2 was 1.0 decades off, too high in 10, and passes). The 43 full layers' densities were 27% off, which misses. On metals the outcome was right for 42 of 43 molecules that react on heating, and 18 of 27 that leave whole, which misses. Another 5 of its slowest cases hadn't ended. No rate was checked for a precursor of Mo, Ru or Hf, on a native oxide, or for any precursor on a layer.", "The layer is one packing in a small periodic cell, on an ideal slab, and a missing molecule repeats in every cell. A real layer has a range of gaps, and boundaries and dirt, and can spread aside to make room. A co-reactant can also change it, as by hydrolysing a silane's remaining ligands. So these numbers don't say whether a real film grows. No barrier in a layer has been checked against a measurement.", "Forty cases on layers were searched again, from another seed and with twice the effort. In r²SCAN+rVV10, 76 bound states moved by 0.06 eV on average (5% of the binding), and three were lower by 0.2 to 0.9 eV. 126 reactions' tops moved by 0.15 eV (13% of their mean distance from the gas's level): 12 were lower by 0.2 to 1.3 eV, and 14 higher by 0.2 to 1.0. So the fastest rate at 250 °C moved over a hundredfold on 17 of 75 faces. Both searches share their potentials and their rules for sites, and can miss the same path.", "Outside the rates, energies are electronic ones, extrapolated to no smearing, with no zero-point, thermal or entropy terms and no spin–orbit coupling. They hold for this slab and coverage, and the slab's size wasn't varied for this case.", "These are calculated steps on ideal slabs, and no forecast of whether or where a film grows, even where the methods agree. A rule that we built on such steps called 22 of 50 published cases of selective deposition rightly (44%), where always saying “no selectivity” gets 25."], "on_the_full_layer": {"the_layer_alone": {"room_above_the_roomiest_site_Å": 2.6, "work_function_eV": 3.54, "dipole_e_Å": 1.23}, "binding": {"value": {"quantity": "adsorption energy of the whole precursor, which is negative where it binds", "eV": {"r²SCAN+rVV10": -1.51, "optB88-vdW": -1.33, "rev-vdW-DF2": -1.14}, "agreement": "The slab's 3 methods with dispersion agree on the sign, and span 0.37 eV, or 25% of r²SCAN+rVV10's value."}, "held_by": "bonding of its Hf to an inhibitor's O and hydrogen bonding of its Cl to an inhibitor's H", "shortest_distances_Å": {"its Cl to an inhibitor's H": 2.5, "its Hf to an inhibitor's O": 2.25}, "height_of_its_Hf_above_the_undisturbed_layer's_highest_heavy_atom_Å": 0.5, "bader_charge_of_the_bound_molecule_e": -0.09}, "reactions": [{"sort": "scission of its Hf–Cl bond", "equation": "HfCl₄ → HfCl₃* + Cl*", "outcome": "DFT converged a saddle, which in the learned potential leads from the whole precursor to the products. On the way in between the inhibitors, the potential found no hump that lay above both its own top of the reaction and a level 1.1 eV under the gas.", "values": [{"quantity": "energy of the saddle, from the layer and the gas apart", "eV": {"r²SCAN+rVV10": -0.86, "optB88-vdW": -0.56, "rev-vdW-DF2": -0.47}, "agreement": "The slab's 3 methods with dispersion agree on the sign, and span 0.39 eV, or 45% of r²SCAN+rVV10's value."}, {"quantity": "barrier, from the bound precursor to the saddle", "eV": {"r²SCAN+rVV10": 0.66, "optB88-vdW": 0.77, "rev-vdW-DF2": 0.67}, "agreement": "The slab's 3 methods with dispersion span 0.11 eV, or 17% of r²SCAN+rVV10's value."}, {"quantity": "that top less the same reaction's on the clean face, each from its own reactants apart, in its own cell and at its own best site, which needn't be the same one", "eV": {"r²SCAN+rVV10": 2.16, "optB88-vdW": 1.88, "rev-vdW-DF2": 2.15}, "agreement": "The slab's 3 methods with dispersion agree on the sign, and span 0.28 eV, or 13% of r²SCAN+rVV10's value."}, {"quantity": "reaction energy with all the products on the surface, from the layer and the gas apart", "eV": {"r²SCAN+rVV10": -1.28, "optB88-vdW": -1.03, "rev-vdW-DF2": -0.91}, "agreement": "The slab's 3 methods with dispersion agree on the sign, and span 0.37 eV, or 29% of r²SCAN+rVV10's value."}], "states": [{"state": "the reaction's top", "energy_eV": -0.86, "lengths_Å": {"Hf133–Cl137": 3.42, "Cl137–W66": 2.42}, "height_of_its_Hf_above_the_undisturbed_layer's_highest_heavy_atom_Å": -0.3, "bonded_neighbours_Å": {"W66": "Cl137 2.42, 10 W at 2.69 to 3.22", "Hf133": "O85 2.12, Cl134 2.30, Cl135 2.37, Cl136 2.51, C107 2.37", "Cl137": "W66 2.42"}, "bader_charges_e": {"W66": 0.31, "Hf133": 2.49, "Cl137": -0.63}, "work_function_eV": 4.52, "dipole_e_Å": 0.43}, {"state": "the products on the surface", "energy_eV": -1.28, "lengths_Å": {"Hf133–Cl137": 4.51, "Cl137–W66": 2.42}, "height_of_its_Hf_above_the_undisturbed_layer's_highest_heavy_atom_Å": 0.0, "bonded_neighbours_Å": {"W66": "Cl137 2.42, 10 W at 2.63 to 3.20", "Hf133": "O117 2.12, O85 2.19, O87 2.48, Cl136 2.36, Cl135 2.37, Cl134 2.41", "Cl137": "W66 2.42, W82 2.75"}, "bader_charges_e": {"W66": 0.26, "Hf133": 2.55, "Cl137": -0.63}, "work_function_eV": 4.35, "dipole_e_Å": 0.57}]}, {"sort": "an attack at the inhibitor's own O–H", "equation": "[C₆H₅O₃P]H* + HfCl₄ → [C₆H₅O₃P]HfCl₃* + HCl", "outcome": "DFT converged a saddle, which in the learned potential leads from the whole precursor to the products. On the way in between the inhibitors, the potential found no hump that lay above both its own top of the reaction and a level 1.1 eV under the gas.", "values": [{"quantity": "energy of the saddle, from the layer and the gas apart", "eV": {"r²SCAN+rVV10": -0.78, "optB88-vdW": -0.67, "rev-vdW-DF2": -0.51}, "agreement": "The slab's 3 methods with dispersion agree on the sign, and span 0.27 eV, or 35% of r²SCAN+rVV10's value."}, {"quantity": "barrier, from the bound precursor to the saddle", "eV": {"r²SCAN+rVV10": 0.74, "optB88-vdW": 0.66, "rev-vdW-DF2": 0.64}, "agreement": "The slab's 3 methods with dispersion span 0.10 eV, or 14% of r²SCAN+rVV10's value."}, {"quantity": "reaction energy with all the products on the surface, from the layer and the gas apart", "eV": {"r²SCAN+rVV10": -0.87, "optB88-vdW": -0.78, "rev-vdW-DF2": -0.59}, "agreement": "The slab's 3 methods with dispersion agree on the sign, and span 0.28 eV, or 32% of r²SCAN+rVV10's value."}, {"quantity": "reaction energy with its last product in the gas, from the layer and the gas apart", "eV": {"r²SCAN+rVV10": -0.35, "optB88-vdW": -0.32, "rev-vdW-DF2": -0.19}, "agreement": "The slab's 3 methods with dispersion agree on the sign, and span 0.16 eV, or 46% of r²SCAN+rVV10's value."}], "states": [{"state": "the reaction's top", "energy_eV": -0.78, "lengths_Å": {"H95–Cl134": 1.42, "Hf133–O87": 2.13, "O87–H95": 1.45, "Hf133–Cl134": 2.81}, "height_of_its_Hf_above_the_undisturbed_layer's_highest_heavy_atom_Å": 0.5, "bonded_neighbours_Å": {"O87": "P86 1.59, Hf133 2.13", "H95": "Cl134 1.42", "Hf133": "O87 2.13, O88 2.30, Cl135 2.32, Cl136 2.35, Cl137 2.36, Cl134 2.81", "Cl134": "H95 1.42, Hf133 2.81"}, "bader_charges_e": {"O87": -1.44, "H95": 0.47, "Hf133": 2.52, "Cl134": -0.51}, "work_function_eV": 4.51, "dipole_e_Å": 0.44}, {"state": "the products on the surface", "energy_eV": -0.87, "lengths_Å": {"H95–Cl134": 1.32, "Hf133–O87": 2.02, "O87–H95": 2.55, "Hf133–Cl134": 2.98}, "height_of_its_Hf_above_the_undisturbed_layer's_highest_heavy_atom_Å": 0.5, "bonded_neighbours_Å": {"O87": "P86 1.56, Hf133 2.02", "H95": "Cl134 1.32", "Hf133": "O87 2.02, O88 2.38, Cl135 2.32, Cl136 2.35, Cl137 2.38, Cl134 2.98, P86 2.85", "Cl134": "H95 1.32, Hf133 2.98"}, "bader_charges_e": {"O87": -1.46, "H95": 0.38, "Hf133": 2.52, "Cl134": -0.39}, "work_function_eV": 4.53, "dipole_e_Å": 0.43}, {"state": "the surface without what leaves", "energy_eV": -0.35, "lengths_Å": {"Hf133–O87": 2.0}, "height_of_its_Hf_above_the_undisturbed_layer's_highest_heavy_atom_Å": 0.5, "bonded_neighbours_Å": {"O87": "P86 1.58, Hf133 2.00", "Hf133": "O87 2.00, O88 2.37, Cl135 2.32, Cl137 2.34, Cl136 2.35, P86 2.84"}, "bader_charges_e": {"O87": -1.45, "Hf133": 2.5}, "work_function_eV": 4.38, "dipole_e_Å": 0.55}], "positions_Å": {"the reaction's top": "P86 7.00 -0.78 15.36; O87 6.96 -0.96 16.94; O88 5.45 -0.66 15.12; H95 6.57 -2.35 17.15; Hf133 4.91 -0.55 17.35; Cl134 5.52 -3.29 17.23; Cl135 5.43 -0.69 19.61; Cl136 4.68 1.79 17.31; Cl137 2.63 -1.16 17.50"}}], "rates": {"celsius": [150, 250, 350], "gas_pressure_Pa": 10, "log10_collisions_with_a_site_per_second": [4.2, 4.1, 4.1], "the_whole_molecule": {"vibrations": "estimated", "entropy_of_adsorption_J_per_mol_K_at_250_C_and_1_bar": -200, "desorption": {"log10_prefactor_per_second_at_250_C": 18.3, "arrhenius_activation_energy_eV_at_250_C": {"r²SCAN+rVV10": 1.45, "rev-vdW-DF2": 1.08, "optB88-vdW": 1.27}, "log10_rate_constant_per_second": {"r²SCAN+rVV10": [1.0, 4.3, 6.6], "rev-vdW-DF2": [5.4, 7.9, 9.5], "optB88-vdW": [3.2, 6.1, 8.0], "spread": [4.4, 3.6, 2.9]}}, "log10_share_of_sites_taken_if_it_did_not_react": {"r²SCAN+rVV10": [0.0, -0.4, -2.5], "rev-vdW-DF2": [-1.3, -3.8, -5.5], "optB88-vdW": [0.0, -2.0, -4.0], "spread": [1.3, 3.4, 3.0]}}, "reactions": [{"equation": "HfCl₄ → HfCl₃* + Cl*", "note": "By r²SCAN+rVV10 at 150 °C its product mostly falls back, so its rate rests on the assumed further step, and would be higher if that is quicker.", "vibrations": "from the clean face and estimated", "over_its_transition_state_from_the_bound_molecule": {"log10_prefactor_per_second_at_250_C": 13.1, "log10_rate_constant_per_second": {"r²SCAN+rVV10": [4.8, 6.3, 7.4], "rev-vdW-DF2": [4.6, 6.2, 7.3], "optB88-vdW": [3.4, 5.3, 6.5], "spread": [1.4, 1.0, 0.9]}}, "log10_rate_per_site_per_second_if_it_were_the_only_reaction": {"r²SCAN+rVV10": [-2.8, -2.6, -4.2], "rev-vdW-DF2": [-4.1, -6.0, -7.2], "optB88-vdW": [-3.6, -4.8, -6.3], "spread": [1.3, 3.4, 3.0]}}, {"equation": "[C₆H₅O₃P]H* + HfCl₄ → [C₆H₅O₃P]HfCl₃* + HCl, where the inhibitor's group is in square brackets", "vibrations": "estimated", "over_its_transition_state_from_the_bound_molecule": {"log10_prefactor_per_second_at_250_C": 13.1, "arrhenius_activation_energy_eV_at_250_C": {"r²SCAN+rVV10": 0.73, "rev-vdW-DF2": 0.63, "optB88-vdW": 0.65}, "log10_rate_constant_per_second": {"r²SCAN+rVV10": [4.4, 6.1, 7.2], "rev-vdW-DF2": [5.6, 7.1, 8.0], "optB88-vdW": [5.4, 6.9, 7.9], "spread": [1.2, 1.0, 0.8]}}, "log10_reverse_rate_constant_per_second": {"r²SCAN+rVV10": [11.6, 11.9, 12.1], "rev-vdW-DF2": [11.7, 12.0, 12.2], "optB88-vdW": [11.5, 11.8, 12.0], "spread": [0.2, 0.2, 0.2]}, "desorption_of_its_by_product": {"log10_prefactor_per_second_at_250_C": 16.3, "arrhenius_activation_energy_eV_at_250_C": {"r²SCAN+rVV10": 0.44, "optB88-vdW": 0.38}, "log10_rate_constant_per_second": {"r²SCAN+rVV10": [11.1, 12.1, 12.8], "rev-vdW-DF2": [12.5, "at once", "at once"], "optB88-vdW": [11.8, 12.6, "at once"], "spread": [1.4, null, null]}}, "log10_chance_that_a_colliding_molecule_reacts_before_it_leaves": {"r²SCAN+rVV10": [0.0, 0.0, -0.1], "rev-vdW-DF2": [-0.2, -0.9, -1.5], "optB88-vdW": [0.0, -0.1, -0.4], "spread": [0.2, 0.9, 1.4]}, "log10_rate_per_site_per_second_if_it_were_the_only_reaction": {"r²SCAN+rVV10": [3.7, 4.1, 4.0], "rev-vdW-DF2": [3.9, 3.2, 2.5], "optB88-vdW": [4.1, 4.0, 3.7], "spread": [0.4, 0.9, 1.5]}}]}}, "on_the_layer_with_one_molecule_missing": {"the_layer_alone": {"room_above_the_roomiest_site_Å": 4.3, "work_function_eV": 3.76, "dipole_e_Å": 1.05}, "binding": {"value": {"quantity": "adsorption energy of the whole precursor, which is negative where it binds", "eV": {"r²SCAN+rVV10": -3.18, "optB88-vdW": -2.76, "rev-vdW-DF2": -2.73}, "agreement": "The slab's 3 methods with dispersion agree on the sign, and span 0.45 eV, or 14% of r²SCAN+rVV10's value."}, "held_by": "bonding of its Hf to the face's W and bonding of its Cl to the face's W", "shortest_distances_Å": {"its Cl to the face's W": 2.58, "its Hf to the face's W": 2.64}, "height_of_its_Hf_above_the_undisturbed_layer's_highest_heavy_atom_Å": -1.8, "bader_charge_of_the_bound_molecule_e": -0.75}, "reactions": [{"sort": "scission of its Hf–Cl bond", "equation": "HfCl₄ → HfCl₃* + Cl*", "outcome": "DFT converged a saddle, which in the learned potential leads from the whole precursor to the products. On the way in between the inhibitors, the potential found no hump that lay above both its own top of the reaction and a level 1.1 eV under the gas. That top lies below the bound precursor, so no barrier from there was found.", "doubts": ["Some of these results are doubtful; see the notes after them."], "values": [{"quantity": "energy of the saddle, from the layer and the gas apart", "eV": {"r²SCAN+rVV10": -3.62, "optB88-vdW": -3.06, "rev-vdW-DF2": -3.12}, "agreement": "The slab's 3 methods with dispersion agree on the sign, and span 0.56 eV, or 15% of r²SCAN+rVV10's value."}, {"quantity": "that top less the same reaction's on the clean face, each from its own reactants apart, in its own cell and at its own best site, which needn't be the same one", "eV": {"r²SCAN+rVV10": -0.6, "optB88-vdW": -0.61, "rev-vdW-DF2": -0.5}, "agreement": "The slab's 3 methods with dispersion agree on the sign, and span 0.11 eV, or 18% of r²SCAN+rVV10's value."}, {"quantity": "reaction energy with all the products on the surface, from the layer and the gas apart", "eV": {"r²SCAN+rVV10": -3.7, "optB88-vdW": -3.13, "rev-vdW-DF2": -3.18}, "agreement": "The slab's 3 methods with dispersion agree on the sign, and span 0.57 eV, or 15% of r²SCAN+rVV10's value."}], "states": [{"state": "the reaction's top", "energy_eV": -3.62, "lengths_Å": {"Hf117–Cl118": 3.2, "Hf117–W78": 3.42, "Cl118–W78": 2.51}, "height_of_its_Hf_above_the_undisturbed_layer's_highest_heavy_atom_Å": -1.9, "bonded_neighbours_Å": {"W78": "Cl118 2.51, 10 W at 2.70 to 3.21, Hf117 3.42", "Hf117": "O88 2.13, Cl120 2.40, Cl119 2.44, Cl121 2.90, W83 2.70, W67 3.05, W66 3.11, W78 3.42", "Cl118": "W78 2.51, W74 2.91"}, "bader_charges_e": {"W78": 0.21, "Hf117": 1.98, "Cl118": -0.67}, "work_function_eV": 4.28, "dipole_e_Å": 0.64}, {"state": "the products on the surface", "energy_eV": -3.7, "lengths_Å": {"Hf117–Cl118": 3.76, "Hf117–W78": 3.57, "Cl118–W78": 2.56}, "height_of_its_Hf_above_the_undisturbed_layer's_highest_heavy_atom_Å": -1.9, "bonded_neighbours_Å": {"W78": "Cl118 2.56, 10 W at 2.69 to 3.20, Hf117 3.57", "Hf117": "O88 2.09, Cl120 2.40, Cl119 2.46, Cl121 2.67, W83 2.71, W67 3.01, W66 3.17, W78 3.57", "Cl118": "W74 2.54, W78 2.56"}, "bader_charges_e": {"W78": 0.18, "Hf117": 1.99, "Cl118": -0.65}, "work_function_eV": 4.28, "dipole_e_Å": 0.63}], "notes_on_the_results": {"doubts": ["Bonds that the equation doesn't show have changed in the reaction's top (Hf117–Cl121 parted), and its energy includes that."]}}, {"sort": "the reaction of a pose as DFT relaxed it", "equation": "HfCl₄ → its products* (Hf–Cl parted)", "outcome": "A pose that the learned potential had reached from the gas, with springs keeping the precursor whole, reacted as DFT relaxed it. No barrier before that pose was searched for.", "values": [{"quantity": "reaction energy with all the products on the surface, from the layer and the gas apart", "eV": {"r²SCAN+rVV10": -3.85, "optB88-vdW": -3.28, "rev-vdW-DF2": -3.35}, "agreement": "The slab's 3 methods with dispersion agree on the sign, and span 0.57 eV, or 15% of r²SCAN+rVV10's value."}], "states": [{"state": "the products on the surface", "energy_eV": -3.85, "height_of_its_Hf_above_the_undisturbed_layer's_highest_heavy_atom_Å": -1.9, "bonded_neighbours_Å": {"Hf117": "O88 2.20, Cl119 2.41, Cl120 2.44, Cl121 2.55, Cl118 3.01, W83 2.74, W66 3.09, W67 3.11, W78 3.34"}, "bader_charges_e": {"Hf117": 2.01}, "work_function_eV": 4.32, "dipole_e_Å": 0.6}], "positions_Å": {"the products on the surface": "W66 12.37 8.13 12.68; W78 9.80 7.10 12.73; W79 7.08 8.69 12.63; W80 6.97 11.48 12.58; W83 9.62 9.86 12.62; Hf117 10.77 9.32 15.05; Cl118 7.88 10.02 14.57; Cl119 12.53 7.68 15.21; Cl120 10.34 10.40 17.19; Cl121 9.42 7.16 15.29"}}], "not_searched": ["No further reaction was searched, since in the learned potential the precursor reacts freely with the face itself."], "rates": {"celsius": [150, 250, 350], "gas_pressure_Pa": 10, "log10_collisions_with_a_site_per_second": [4.2, 4.1, 4.1], "the_whole_molecule": {"vibrations": "estimated", "entropy_of_adsorption_J_per_mol_K_at_250_C_and_1_bar": -200, "desorption": {"log10_prefactor_per_second_at_250_C": 18.3, "arrhenius_activation_energy_eV_at_250_C": {"r²SCAN+rVV10": 3.12, "rev-vdW-DF2": 2.67, "optB88-vdW": 2.7}, "log10_rate_constant_per_second": {"r²SCAN+rVV10": [-18.8, -11.7, -6.9], "rev-vdW-DF2": [-13.5, -7.4, -3.3], "optB88-vdW": [-13.8, -7.7, -3.5], "spread": [5.3, 4.3, 3.6]}}, "log10_share_of_sites_taken_if_it_did_not_react": {"r²SCAN+rVV10": [0.0, 0.0, 0.0], "rev-vdW-DF2": [0.0, 0.0, 0.0], "optB88-vdW": [0.0, 0.0, 0.0], "spread": [0.0, 0.0, 0.0]}}, "reactions": [{"equation": "HfCl₄ → HfCl₃* + Cl*", "vibrations": "from the clean face and estimated", "over_its_transition_state_from_the_bound_molecule": {"log10_rate_constant_per_second": {"r²SCAN+rVV10": ["at once", "at once", "at once"], "rev-vdW-DF2": ["at once", "at once", "at once"], "optB88-vdW": ["at once", "at once", "at once"]}}, "log10_rate_per_site_per_second_if_it_were_the_only_reaction": {"r²SCAN+rVV10": [4.2, 4.1, 3.9], "rev-vdW-DF2": [4.1, 3.9, 3.6], "optB88-vdW": [4.0, 3.5, 3.1], "spread": [0.2, 0.6, 0.8]}}, {"equation": "HfCl₄ → its products* (Hf–Cl parted)", "note": "No barrier was found on the path to its product, so its rate is an upper limit.", "vibrations": "estimated", "log10_chance_that_a_colliding_molecule_reacts_before_it_leaves": {"r²SCAN+rVV10": [0.0, 0.0, 0.0], "rev-vdW-DF2": [0.0, 0.0, 0.0], "optB88-vdW": [0.0, 0.0, 0.0], "spread": [0.0, 0.0, 0.0]}, "log10_rate_per_site_per_second_if_it_were_the_only_reaction": {"r²SCAN+rVV10": [4.2, 4.1, 4.1], "rev-vdW-DF2": [4.2, 4.1, 4.1], "optB88-vdW": [4.2, 4.1, 4.1], "spread": [0.0, 0.0, 0.0]}}]}}, "run_times": ["annealing of the layer with the learned potential PET-MAD and D3(BJ), 2 runs (116 to 132 atoms): 256 to 411 s each on 16 vCPUs (AMD EPYC, Intel Xeon).", "search for the precursor's poses on the layer with the learned potential PET-MAD and D3(BJ), 2 runs (121 to 137 atoms): 416 to 540 s each on 16 vCPUs (Intel Xeon).", "search for the precursor's reaction in the layer with the learned potential PET-MAD and D3(BJ), 3 runs (121 to 137 atoms): 1,537 to 2,693 s each on 16 vCPUs (AMD EPYC, Intel Xeon).", "r²SCAN+rVV10 relaxation of a molecule in the DFT code, with the learned potential PET-MAD choosing the steps, 2 runs (2 to 5 atoms): 15 to 19 s each on 8 vCPUs (AMD EPYC).", "r²SCAN+rVV10 single point of a molecule in the DFT code, with a search for lower electronic states, 2 runs (2 to 5 atoms): 16 to 35 s each on 8 vCPUs (AMD EPYC).", "r²SCAN+rVV10 relaxation, with the learned potential PET-MAD choosing the steps, 13 runs (116 to 137 atoms): 146 to 1,689 s each on 16 vCPUs (AMD EPYC, Intel Xeon).", "anneals by molecular dynamics, and relaxations with a learned potential, and not DFT, 6 runs (121 to 137 atoms): 73 to 191 s each on one shared H100.", "r²SCAN+rVV10 single point, with a search for lower electronic states, 12 runs (116 to 137 atoms): 1,021 to 5,364 s each on 16 vCPUs (AMD EPYC, Intel Xeon).", "r²SCAN+rVV10 search for a saddle in the DFT code, with the learned potential PET-MAD choosing the steps, 3 runs (121 to 137 atoms): 607 to 1,318 s each on 16 vCPUs (AMD EPYC, Intel Xeon).", "rev-vdW-DF2 single point, with a search for lower electronic states, 12 runs (116 to 137 atoms): 515 to 1,801 s each on 16 vCPUs (AMD EPYC, Intel Xeon).", "optB88-vdW single point, with a search for lower electronic states, 12 runs (116 to 137 atoms): 370 to 1,995 s each on 16 vCPUs (AMD EPYC, Intel Xeon).", "rev-vdW-DF2 single point of a molecule in the DFT code, with a search for lower electronic states, 2 runs (2 to 5 atoms): 15 to 25 s each on 8 vCPUs (AMD EPYC).", "optB88-vdW single point of a molecule in the DFT code, with a search for lower electronic states, 2 runs (2 to 5 atoms): 11 to 25 s each on 8 vCPUs (AMD EPYC)."]}